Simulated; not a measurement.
{"property": "hyperfine couplings of a paramagnetic defect, as ESR and ENDOR would see them", "host": "α-Al₂O₃", "formula": "Al2O3", "defect": "Cd on a site of Al", "symbol": "Cd_Al", "charge": 1, "spin_S": "1", "method": "Every coupling is calculated by DFT, and not measured, in the plane-wave PAW program VASP 6.6.1 (a patched build), with the tensors as in Szász, Hornos, Marsman and Gali (Phys. Rev. B 88, 075202). Each is under its method's name: the screened hybrid HSE06; DD-PBE0, an unscreened hybrid with a share of 1/ε∞ = 0.322 of exact exchange (with ε∞ from r²SCAN in our DFT code); the meta-GGA r²SCAN; or the GGA PBEsol. With less exact exchange a trapped carrier tends to spread further. The cell has 190 sites, on r²SCAN's lattice from our DFT code, with the Γ point alone, a cutoff of 400 eV and the PAW files Al_GW, Cd_GW and O. The starting structure and the spin came from an earlier search over sites, shapes and spins, in r²SCAN and HSE06 in our DFT code. HSE06 relaxed it at that spin, aiming at forces under 0.05 eV/Å. Each method was then made self-consistent at that one structure and spin, from HSE06's orbitals. The contact term includes VASP's perturbative term for the core's polarisation at O, which VASP finds with a GGA's potential in every method. It leaves out the frozen core's polarisation at Al and Cd. The calculation is scalar-relativistic, with no spin–orbit coupling, and so has no g shift and no orbital term. It has no vibrations either. Nuclear spins, moments and abundances are from EasySpin's table, after Stone (IAEA INDC(NDS)-0658 and 0650).", "lab_check": "For nuclei other than transition-metal guests' own, the method passed its check against 73 measured couplings of 45 centres: HSE06's median error in a coupling's size was 7%, with 65 within 30%. DD-PBE0's was 7%, r²SCAN's 10% and PBEsol's 19%. HSE06's median error in 16 measured quadrupole couplings' sizes was 8%, and 58 of 71 centres had the point group of their source's model. Signs weren't checked, and many of the measured values were read from abstracts or from others' tables. Another 8 measured centres have no finished calculation.", "known_error": "In tests in HSE06 on a few centres, the largest coupling of the atom with the most spin changed by up to 7% in a cell twice as large (5 centres, in SiC, AlN, Si₃N₄ and HfO₂), by up to 3% with a higher cutoff and finer grids (9 centres), and by under 1% when relaxed further (10). In the first two of those tests, weaker couplings changed by up to 11% and 6%. All of those were at the Γ point. For five more centres in smaller cells of InGaZnO₄, In₂O₃ and ZnO, three of them at a mean-value point, the higher cutoff and finer grids changed none by over 4%. In narrower gaps the spin reaches further, and the errors are larger: for Se⁺ in Si, in PBEsol, 512 sites on a mesh changed the nearest Si's coupling by about 20%, and a weaker one by over a factor of two. Each PAW file was tested on a few small radicals or free ions, against all-electron X2C in PySCF in the same functional, with the coupling's operator by our own code. Each isotope below has VASP's error in a for the worst test with s-like spin, and for the worst with pure p or d spin, whose a comes from polarisation alone, where there was such a test. Those errors are percentages of the all-electron HSE06 value, and a positive one lies on the side away from zero. With p or d spin, much of r²SCAN's and PBEsol's difference from HSE06 in a is this error in the core's treatment, so b and the atoms' spins compare the functionals more fairly. The field gradients weren't tested in that way. Quadrupole couplings of B, Zn, Ga, Ge and In may be somewhat off. Searching 47 defects again, with three times the random moves, found a state that was over 0.1 eV lower at 5 of their 154 stable charges (3%), all in oxides.", "definitions": "Couplings are for H = S·A·I, with the state's whole spin S, and include the sign of the isotope's magnetic moment. The isotropic part a is the contact term. The axial part b is half of the dipolar principal value of largest size, so an axial tensor has a + 2b along its axis and a − b across it. At g = 2, 28.0 MHz splits a line by 1 mT. Vzz is the electric field gradient's principal value of largest size, and η is |Vxx − Vyy|/|Vzz|. In the methods other than HSE06, b and Vzz are from the principal values whose axes lie nearest to HSE06's. An atom's spin is the net spin, in electrons, of all the space that is nearer to it than to any other atom, so a vacancy's is shared among its neighbours. The parts by angular momentum are those within its PAW sphere, which misses much of a diffuse orbital and can take in some of a neighbour's. Places are in Å from the defect's middle. They and the axes are in the Cartesian frame of the primitive cell below. A small v is a vacancy.", "notes": ["The a of Cd is rough here, as it leaves out the core's polarisation. VASP's term for that is 12% of it in HSE06, 11% of it in DD-PBE0, 17% of it in r²SCAN and 27% of it in PBEsol.", "The quadrupole coupling of Al may be somewhat too small, through its PAW file."], "structure_in_HSE06": {"in_words": "One Cd lies on a 6-fold site of Al, with 6 O at 2.04 to 2.15 Å.", "atoms_as_element_x_y_z_spin": ["Cd 0.00 0.00 0.00 0.24", "O 1.03 1.56 -0.81 0.22", "O -1.87 0.12 -0.81 0.22", "O 0.83 -1.67 -0.81 0.22", "O -0.71 -1.36 1.50 0.28", "O -0.82 1.30 1.50 0.28", "O 1.53 0.06 1.50 0.28"]}, "spin_on_all_atoms_by_element": {"HSE06": {"Al": -0.03, "Cd": 0.24, "O": 1.8}, "DD-PBE0": {"Al": -0.04, "Cd": 0.23, "O": 1.8}, "r²SCAN": {"Al": -0.03, "Cd": 0.24, "O": 1.78}, "PBEsol": {"Al": -0.01, "Cd": 0.25, "O": 1.76}}, "isotopes": {"¹¹¹Cd": {"I": "1/2", "γ/2π_MHz/T": -9.069, "natural_abundance_percent": 12.8, "tests_on_radicals": {"with s-like spin": {"all_electron_a_in_HSE06_MHz": -3658, "VASP's_error_percent": {"HSE06": -2, "r²SCAN": -4, "PBEsol": 2}}, "VASP's_error_in_b_in_HSE06_percent": 3}}, "¹⁷O": {"I": "5/2", "γ/2π_MHz/T": -5.774, "Q_barn": -0.0256, "natural_abundance_percent": 0.038, "tests_on_radicals": {"with s-like spin": {"all_electron_a_in_HSE06_MHz": -275, "VASP's_error_percent": {"HSE06": 3, "r²SCAN": 15, "PBEsol": 6}}, "with pure p spin": {"all_electron_a_in_HSE06_MHz": -58.8, "VASP's_error_percent": {"HSE06": 5, "r²SCAN": 69, "PBEsol": 19}}, "VASP's_error_in_b_in_HSE06_percent": 2}}, "²⁷Al": {"I": "5/2", "γ/2π_MHz/T": 11.103, "Q_barn": 0.1466, "natural_abundance_percent": 100.0, "tests_on_radicals": {"with s-like spin": {"all_electron_a_in_HSE06_MHz": 640, "VASP's_error_percent": {"HSE06": -1, "r²SCAN": -5, "PBEsol": 0}}, "with pure p spin": {"all_electron_a_in_HSE06_MHz": -118, "VASP's_error_percent": {"HSE06": 4, "r²SCAN": 11, "PBEsol": -4}}, "VASP's_error_in_b_in_HSE06_percent": 0}}}, "about_the_shells": "No symmetry was imposed on the runs. The approximate point group has those of the crystal's operations that keep the nearby atoms within 0.07 Å (0.2 Å in a flexible network, if its bonds match), and the main spins and their couplings within 15%, in HSE06 or on a mesh if one was run. Spins and tensors are averaged over it, since the supercell and its k-point often have less symmetry than the defect. Where they split like nuclei by more than that, the group found is too low. A shell is the nuclei of one element that lie about as far from the defect's middle and whose principal values match within about 5% of the largest, by symmetry or by chance. Its values are their mean, and its place, neighbours and axis are those of one of them. Only the defect's own atoms, those with the most spin and the most strongly coupled are given, and none that lies nearly as close to the defect's image in the next cell. The values are for one frozen structure, whose spin can be gathered on fewer atoms than ESR finds. A real centre that hops or tunnels between like distortions shows their average, and one on another of the host's sites may differ.", "approximate_point_group": "C3", "shells": [{"nucleus": "¹¹¹Cd", "count": 1, "role": "the defect's own", "place_Å": "0.00 0.00 0.00", "from_the_nearest_atom_with_the_most_spin_Å": 2.15, "neighbours": "6 O at 2.04 to 2.15 Å", "spin_on_each_atom": {"HSE06": 0.236, "DD-PBE0": 0.235, "r²SCAN": 0.243, "PBEsol": 0.245}, "spin_in_its_sphere_in_HSE06": {"s": -0.038, "p": -0.042, "d": 0.302, "f": 0.002}, "isotropic_a_MHz": {"HSE06": 475, "DD-PBE0": 543, "r²SCAN": 326, "PBEsol": 198}, "axial_b_MHz": {"HSE06": 4.27, "DD-PBE0": 4.35, "r²SCAN": 3.99, "PBEsol": 3.73}, "principal_values_in_HSE06_MHz": [484, 471, 471], "axis_of_b_in_HSE06": "0.00 0.00 1.00"}, {"nucleus": "¹⁷O", "count": 3, "role": "the one with the most spin in HSE06", "place_Å": "-0.82 1.30 1.50", "neighbours": "3 Al at 1.88 to 2.01 Å and 1 Cd at 2.15 Å", "spin_on_each_atom": {"HSE06": 0.278, "DD-PBE0": 0.292, "r²SCAN": 0.249, "PBEsol": 0.234}, "spin_in_its_sphere_in_HSE06": {"s": 0.006, "p": 0.246}, "isotropic_a_MHz": {"HSE06": -16.1, "DD-PBE0": -18.2, "r²SCAN": -20.6, "PBEsol": -10.2}, "core's_part_of_a_in_HSE06_MHz": 20.0, "axial_b_MHz": {"HSE06": -23.8, "DD-PBE0": -25.3, "r²SCAN": -21.1, "PBEsol": -19.1}, "principal_values_in_HSE06_MHz": [-63.8, 7.8, 7.6], "axis_of_b_in_HSE06": "-0.51 0.42 0.75", "quadrupole_coupling_eQVzz/h_MHz": {"HSE06": -4.64, "DD-PBE0": -5.01, "r²SCAN": -3.84, "PBEsol": -3.54}, "η_in_HSE06": 0.63}, {"nucleus": "¹⁷O", "count": 3, "place_Å": "1.03 1.56 -0.81", "from_the_nearest_atom_with_the_most_spin_Å": 2.8, "neighbours": "3 Al at 1.84 to 1.96 Å and 1 Cd at 2.04 Å", "spin_on_each_atom": {"HSE06": 0.225, "DD-PBE0": 0.227, "r²SCAN": 0.215, "PBEsol": 0.201}, "spin_in_its_sphere_in_HSE06": {"s": 0.005, "p": 0.202}, "isotropic_a_MHz": {"HSE06": -13.0, "DD-PBE0": -14.6, "r²SCAN": -17.6, "PBEsol": -8.27}, "core's_part_of_a_in_HSE06_MHz": 16.6, "axial_b_MHz": {"HSE06": -19.9, "DD-PBE0": -20.3, "r²SCAN": -18.8, "PBEsol": -16.9}, "principal_values_in_HSE06_MHz": [-52.8, 6.97, 6.92], "axis_of_b_in_HSE06": "0.57 0.81 -0.15", "quadrupole_coupling_eQVzz/h_MHz": {"HSE06": -4.94, "DD-PBE0": -5.04, "r²SCAN": -4.49, "PBEsol": -4.25}, "η_in_HSE06": 0.59}, {"nucleus": "¹⁷O", "count": 3, "place_Å": "-3.88 1.39 -0.77", "from_the_nearest_atom_with_the_most_spin_Å": 3.81, "neighbours": "4 Al at 1.85 to 2.00 Å", "spin_on_each_atom": {"HSE06": 0.031, "DD-PBE0": 0.028, "r²SCAN": 0.039, "PBEsol": 0.041}, "spin_in_its_sphere_in_HSE06": {"s": 0.001, "p": 0.028}, "isotropic_a_MHz": {"HSE06": -3.14, "DD-PBE0": -3.16, "r²SCAN": -4.24, "PBEsol": -2.77}, "core's_part_of_a_in_HSE06_MHz": 2.27, "axial_b_MHz": {"HSE06": -2.8, "DD-PBE0": -2.53, "r²SCAN": -3.37, "PBEsol": -3.41}, "principal_values_in_HSE06_MHz": [-8.75, -0.39, -0.28], "axis_of_b_in_HSE06": "0.81 -0.55 -0.20", "quadrupole_coupling_eQVzz/h_MHz": {"HSE06": 2.19, "DD-PBE0": 2.18, "r²SCAN": 2.09, "PBEsol": 2.07}, "η_in_HSE06": 0.62}, {"nucleus": "¹⁷O", "count": 3, "place_Å": "-1.65 -2.64 3.56", "from_the_nearest_atom_with_the_most_spin_Å": 2.6, "neighbours": "4 Al at 1.86 to 1.98 Å", "spin_on_each_atom": {"HSE06": 0.035, "DD-PBE0": 0.031, "r²SCAN": 0.043, "PBEsol": 0.047}, "spin_in_its_sphere_in_HSE06": {"s": 0.001, "p": 0.031}, "isotropic_a_MHz": {"HSE06": -2.41, "DD-PBE0": -2.53, "r²SCAN": -3.51, "PBEsol": -1.83}, "core's_part_of_a_in_HSE06_MHz": 2.55, "axial_b_MHz": {"HSE06": -3.12, "DD-PBE0": -2.88, "r²SCAN": -3.71, "PBEsol": -3.81}, "principal_values_in_HSE06_MHz": [-8.65, 0.73, 0.69], "axis_of_b_in_HSE06": "-0.41 -0.42 0.81", "quadrupole_coupling_eQVzz/h_MHz": {"HSE06": 1.97, "DD-PBE0": 2.02, "r²SCAN": 1.75, "PBEsol": 1.66}, "η_in_HSE06": 0.62}, {"nucleus": "²⁷Al", "count": 3, "place_Å": "-2.46 1.40 0.55", "from_the_nearest_atom_with_the_most_spin_Å": 1.9, "neighbours": "6 O at 1.82 to 1.96 Å", "spin_on_each_atom": {"HSE06": -0.005, "DD-PBE0": -0.005, "r²SCAN": -0.004, "PBEsol": -0.003}, "spin_in_its_sphere_in_HSE06": {"s": -0.001, "p": -0.002, "d": -0.001}, "isotropic_a_MHz": {"HSE06": -6.22, "DD-PBE0": -6.53, "r²SCAN": -5.91, "PBEsol": -5.25}, "axial_b_MHz": {"HSE06": -0.26, "DD-PBE0": -0.25, "r²SCAN": -0.24, "PBEsol": -0.27}, "principal_values_in_HSE06_MHz": [-6.74, -6.16, -5.76], "axis_of_b_in_HSE06": "0.38 0.74 -0.55", "quadrupole_coupling_eQVzz/h_MHz": {"HSE06": -2.86, "DD-PBE0": -2.93, "r²SCAN": -2.66, "PBEsol": -2.65}, "η_in_HSE06": 0.35}, {"nucleus": "²⁷Al", "count": 1, "place_Å": "0.00 0.00 2.80", "from_the_nearest_atom_with_the_most_spin_Å": 2.01, "neighbours": "6 O at 1.84 to 2.01 Å", "spin_on_each_atom": {"HSE06": -0.007, "DD-PBE0": -0.008, "r²SCAN": -0.006, "PBEsol": -0.004}, "spin_in_its_sphere_in_HSE06": {"s": -0.001, "p": -0.003, "d": -0.002}, "isotropic_a_MHz": {"HSE06": -6.15, "DD-PBE0": -6.53, "r²SCAN": -5.89, "PBEsol": -5.52}, "axial_b_MHz": {"HSE06": 0.17, "DD-PBE0": 0.16, "r²SCAN": 0.17, "PBEsol": 0.16}, "principal_values_in_HSE06_MHz": [-6.32, -6.32, -5.82], "axis_of_b_in_HSE06": "0.00 0.00 1.00", "quadrupole_coupling_eQVzz/h_MHz": {"HSE06": 4.78, "DD-PBE0": 4.88, "r²SCAN": 4.43, "PBEsol": 4.43}, "η_in_HSE06": 0.0}, {"nucleus": "²⁷Al", "count": 3, "place_Å": "0.02 2.79 2.27", "from_the_nearest_atom_with_the_most_spin_Å": 1.88, "neighbours": "6 O at 1.85 to 1.98 Å", "spin_on_each_atom": {"HSE06": -0.001, "DD-PBE0": -0.001, "r²SCAN": -0.001, "PBEsol": 0.0}, "spin_in_its_sphere_in_HSE06": {"s": -0.001, "p": -0.001}, "isotropic_a_MHz": {"HSE06": -4.55, "DD-PBE0": -4.82, "r²SCAN": -4.17, "PBEsol": -3.36}, "axial_b_MHz": {"HSE06": 0.54, "DD-PBE0": 0.56, "r²SCAN": 0.46, "PBEsol": 0.47}, "principal_values_in_HSE06_MHz": [-5.16, -5.02, -3.48], "axis_of_b_in_HSE06": "0.26 0.84 0.47", "quadrupole_coupling_eQVzz/h_MHz": {"HSE06": 1.77, "DD-PBE0": 1.8, "r²SCAN": 1.71, "PBEsol": 1.74}, "η_in_HSE06": 0.87}], "zero_field_splitting": {"about": "It's for H = D(Sz² − S(S+1)/3) + E(Sx² − Sy²), and has only the electrons' magnetic dipole interaction, in one spin-polarised determinant. That leaves out spin–orbit coupling, which matters beside heavier atoms, or where two spins share one atom or a diatomic. It isn't corrected for spin contamination, which can change it by tens of per cent. A D or an E under about 150 MHz can be wholly the supercell's, and where E is near D/3, D's sign means little. Unless symmetry makes it zero, a small E beside a large D is rough, and is given only as a bound. It missed its check against 8 measured centres in diamond, SiC and h-BN: HSE06's median error in D's size was 42%, with 6 too large, and PBEsol's was 23%.", "D_MHz": {"HSE06": 5, "DD-PBE0": -24, "r²SCAN": 34, "PBEsol": -5}, "size_of_E_MHz": {"HSE06": 0, "DD-PBE0": 0, "r²SCAN": 0, "PBEsol": 0}}, "agreement_between_methods": {"about": "Each is against HSE06. The overlap is 1 − Σ|s − s′|/Σ(|s| + |s′|) over all atoms, and is 1 where their spins are the same. The counts and the mean are over the shells above that have a principal value of 5 MHz or more in HSE06, and the mean is of the changes' sizes, in the principal value whose axis lies nearest to that of HSE06's largest.", "DD-PBE0": {"overlap_of_the_atoms'_spins": 0.98, "shells_with_the_same_sign_of_a": "8 of 8", "same_strongest_shell": true, "mean_change_in_the_largest_principal_value_percent": 7}, "r²SCAN": {"overlap_of_the_atoms'_spins": 0.94, "shells_with_the_same_sign_of_a": "8 of 8", "same_strongest_shell": true, "mean_change_in_the_largest_principal_value_percent": 13}, "PBEsol": {"overlap_of_the_atoms'_spins": 0.9, "shells_with_the_same_sign_of_a": "8 of 8", "same_strongest_shell": true, "mean_change_in_the_largest_principal_value_percent": 22}}, "host_crystal": {"space_group": "R-3c", "primitive_cell_Å": ["-4.7596 0.0000 0.0000", "2.3798 -4.1219 0.0000", "-2.3798 1.3740 4.3321"], "supercell_matrix": [[-2, -3, -1], [0, 2, -1], [3, 0, -1]], "nearest_image_Å": 12.7}, "run_times": ["a rough start in PBEsol or PBEsol+U, an HSE06 relaxation, and the couplings in HSE06 and then in the three other methods, in VASP (190 atoms): 3,765 s on 16 vCPUs (Intel Xeon)."]}